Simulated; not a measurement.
{"formula": "IrSe2", "space_group": "Pnma", "property": "relaxed structure and ground state", "method": {"name": "r²SCAN0", "program": "dft", "in_general": "The crystal is relaxed with density functional theory in a plane-wave PAW code, using r²SCAN0, a hybrid of r²SCAN with a quarter of exact exchange, with spin. DFT starts from a learned potential's guess (PET-MAD or PET-OMat) where that lies near the starting structure, and from the starting structure too where the guess goes far. A few collinear magnetic orders are tried wherever a moment survives, and the relaxation keeps the starting symmetry unless such an order lowers it. All this is at 0 K, for perfectly ordered crystals, without zero-point energy, spin–orbit coupling, a Hubbard U or long-range dispersion forces. Here r²SCAN relaxes each crystal first and searches its magnetic orders. r²SCAN0 then relaxes it again on a coarser k-mesh, and its energy is corrected to the usual mesh by the change that r²SCAN shows between the two. In HSE06, where we tested it, that leaves an error of about 2 meV per atom in an insulator, and up to 20 in a metal. Where both functionals give a crystal no moments and a gap of over 0.15 eV, and r²SCAN shows that the coarser mesh displaces its structure, that is corrected in the same way.", "caveats": ["Here k is in the reciprocal axes of the conventional cell. r²SCAN0 is meant for wide gaps. In our tests, those that it put under 5 eV were 0.8 eV too wide on average."]}, "values": {"volume_Å3_per_atom": 19.3, "density_g_per_cm3": 10.04, "formation_energy_eV_per_atom": -0.569, "band_gap_eV": 1.58, "least_direct_gap_eV": 1.94, "magnetic_order": "none"}, "structure": {"cell": {"a": 20.909, "b": 3.734, "c": 5.934}, "sites": [["Ir", "4c", 0.0765, 0.25, 0.0692], ["Ir", "4c", 0.3043, 0.25, 0.0536], ["Se", "4c", 0.1227, 0.25, 0.4504], ["Se", "4c", 0.2634, 0.25, 0.6747], ["Se", "4c", 0.3598, 0.25, 0.4264], ["Se", "4c", 0.4906, 0.25, 0.723]], "relaxed_in": "r²SCAN0", "starting_structure": "a measured one from the Crystallography Open Database", "before_relaxation": {"space_group": "Pnma", "cell": {"a": 20.94, "b": 3.74, "c": 5.93}, "sites": [["Ir", "4c", 0.076, 0.25, 0.073], ["Ir", "4c", 0.304, 0.25, 0.058], ["Se", "4c", 0.121, 0.25, 0.455], ["Se", "4c", 0.263, 0.25, 0.676], ["Se", "4c", 0.363, 0.25, 0.426], ["Se", "4c", 0.493, 0.25, 0.73]]}}, "measured": ["Measured at an unlisted temperature: a = 20.940 Å, b = 3.740 Å and c = 5.930 Å (Wyckoff, Crystal Structures, volume 1, 1963; COD 9009096). The relaxed volume is 0.2% smaller. In the measured cell, the relaxed fractional coordinates put every atom within 0.07 Å of its measured place."], "notes_on_the_results": {"notes": ["Relaxed IrSe₂: space group Pnma, 24 atoms in the primitive cell, 19.30 Å³ per atom, 10.04 g/cm³", "Neighbours: Ir1 has 6 Se at 2.45 to 2.51 Å [IrSe₆ octahedron, angles 81 to 100°]. Ir2 has 6 Se at 2.41 to 2.50 Å [IrSe₆ octahedron, angles 82 to 99°]. Se1 has 3 Ir (1 at 2.46 and 2 at 2.49 Å). Se2 has 3 Ir (1 at 2.41 and 2 at 2.45 Å) and 1 Se at 2.50 Å. Se3 has 3 Ir (2 at 2.45 and 1 at 2.50 Å) and 1 Se at 2.50 Å. Se4 has 3 Ir (1 at 2.49 and 2 at 2.51 Å). The shortest Ir–Ir distance is 3.73 Å.", "Formation energy: −0.569 eV per atom, from fcc Ir (space group Fm-3m) and trigonal Se (space group P3_121).", "Magnetism: no moments. No lower state with moments came from a search in r²SCAN, or from a start with high spins in r²SCAN0.", "r²SCAN had relaxed the crystal to 19.82 Å³ per atom.", "Band gap (r²SCAN0): 1.58 eV, indirect, from a point near k = (0, 0.14, 0) to the zone-boundary point k = (0, 0.5, 0.5). The least direct gap is 1.94 eV, at a point near k = (0, 0, 0.1). On this structure r²SCAN's gap is 0.32 eV, and its least direct gap is 0.77 eV. Here k is in the reciprocal axes of the conventional cell. r²SCAN0 is meant for wide gaps. In our tests, those that it put under 5 eV were 0.8 eV too wide on average."]}, "run_times": {"this_calculation": ["r²SCAN single point, 4 runs (24 atoms): from 15 s (18 k-points) to 32 s (30 k-points, spin-polarised, light settings) on 4 vCPUs (AMD EPYC), summing to 96 s.", "r²SCAN single point, 3 runs (24 atoms): from 11 s (80 k-points) to 21 s (128 k-points) on 16 vCPUs (AMD EPYC), summing to 52 s.", "r²SCAN relaxation (24 atoms, 40 k-points, 8 steps): 36 s on 16 vCPUs (AMD EPYC).", "r²SCAN0 single point (24 atoms, 18 k-points): 40 s on 16 vCPUs (AMD EPYC).", "r²SCAN0 single point, 2 runs (24 atoms): 49 s (18 k-points, spin-polarised) and 63 s (42 k-points) on 32 vCPUs (AMD EPYC).", "r²SCAN0 single point (24 atoms, 18 k-points): 2.5 min on 16 vCPUs (AMD EPYC).", "r²SCAN0 single point (24 atoms, 18 k-points, spin-polarised): 3.7 min on 32 vCPUs (AMD EPYC).", "PBEsol+U single point (24 atoms, 8 k-points, spin-polarised): 17 s on 4 vCPUs (AMD EPYC).", "r²SCAN0 relaxation (24 atoms, 18 k-points, 7 steps): 2.6 min on 16 vCPUs (AMD EPYC).", "r²SCAN single point with band energies, 3 runs (24 atoms, 48 k-points): from 11 s (bands at 25 k-points) to 22 s (bands at 82 k-points) on 16 vCPUs (AMD EPYC), summing to 50 s.", "r²SCAN0 single point with band energies (24 atoms, 42 k-points, bands at 7 k-points): 83 s on 32 vCPUs (AMD EPYC).", "Together these used 6.0 vCPU-hours."]}}